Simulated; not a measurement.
{"defect": "a vacancy of O", "place": "1.5 Å into the amorphous SiO₂ from interface 1, relaxed Si₀.₂₅Ge₀.₇₅(001) under SiO₂", "stack": "SiO₂ on relaxed Si₀.₂₅Ge₀.₇₅(001)", "series": ["the O vacancy in a stack of SiO₂ on relaxed Si₀.₂₅Ge₀.₇₅(001), by its depth at interface 1, relaxed Si₀.₂₅Ge₀.₇₅(001) under SiO₂"], "model": "The clean cell has 212 atoms and is 11.2 × 11.2 Å in the plane. It repeats 18 Å of Si₀.₂₅Ge₀.₇₅ and 12 Å of amorphous SiO₂, with no vacuum. In the plane the Si₀.₂₅Ge₀.₇₅ has r²SCAN's lattice constant (a = 5.611 Å). The alloy is ordered, but its atoms that bond to the film's anions are all Si, and those that bear H are Ge. Its band edges are those of a 16-atom cell of another order, which in r²SCAN lay within 0.06 eV (about 10% of the gap) of the mean of six random 64-atom ones. The film is one small, fully bonded network of about 2.2 g/cm³, which stands in for the glass. The channel's atoms with one, two and three bonds to O number 5, 2 and 1 at interface 1, and 4, 3 and 2 at interface 2. The cell has the bonds of a model of SiO₂ on relaxed Si₀.₅Ge₀.₅(001). That is one of 48 networks that were annealed by switching bonds under a model of springs, with four H atoms on chosen sorts of site. The learned potential PET-MAD relaxed the lowest, and r²SCAN chose among eight for a low energy, a clean gap, a small field in the channel and a usual density. The cell was aged until 47 anneals and pushes with PET-MAD proposed nothing that r²SCAN put 0.01 eV lower. r²SCAN then relaxed its atoms and its period. A real interface has many local structures, and this is only one. The alloy's order has two planes of pure Ge and two of half Ge in turn, which a trend with depth will follow.", "method": "Plane-wave PAW DFT in our DFT code, with waves that fade out about a cutoff of 510 eV and end at 561, the one k-point (¼, ¼, ¼) and 0.01 eV of Gaussian smearing. The meta-GGA r²SCAN and the screened hybrid HSE06 each relaxed all the atoms, at a fixed lattice. The learned potential PET-MAD, which knows no charge, relaxed 48 starts near this site and proposed 14 forms. Rough neutral single points, and then the relaxed states' orbitals, suggested which charges could be stable with the Fermi level between about -1.6 and 2.5 eV on HSE06's scale below. No charge past ±4 was tried, nor past ±2 in a cell that differs from the clean one only by an O atom or an added H. r²SCAN relaxed the likeliest forms, and some that were built by rule, with the charge +2, +1 or 0. In each charge that it held, it also relaxed any new form among the lowest two that another learned potential found from those forms and 32 or more distortions. That search had two rounds, whose starts and forms are counted together, repeats included. The second had more and other distortions, and handed up to twice as many forms to r²SCAN. In the end each charge's Gaussian was moved across the layers from the defect's centre, by its fitted dipole over that charge and by 4 Å at most. The dipole was fitted again there, and that correction is the one used unless it gave a lower energy. The forms were then ranked again. HSE06 relaxed the lowest of them and further starts, with the charge +2, +1 or 0. Each charge's lowest state was then solved again, in every functional, with a free spin and a search for lower electronic states. A charge counts only if it stays at the defect. Its periodic images are removed by this study's own solution of Komsa and Pasquarello's model, with a Gaussian charge and a fitted dipole between layers of calculated permittivity, lined up at the far atoms. As a check, HSE06 relaxed each state again in a cell of twice the area, without that search. A layer's band edges are calculated apart, in the same functional on a k-mesh, and lined up by the potential at its inner atoms. They are the bulk material's, and lack a thin layer's confinement, though a monolayer's are those of the lone sheet. A crystal's have r²SCAN's shift from spin–orbit coupling, which nothing else has, and a glass's lie in the tails of its bands. No energy has vibrations or temperature.", "known_errors": "Against 10 measured levels of dangling bonds at Si and SiC under SiO₂, HSE06 was 0.58 eV off on average (28% of the gap). That failed our check, as it did no better between like cases than predicting no change. On Si its +1/0 levels were on average 0.31 eV too low (28%), and its 0/−1 levels 0.13 eV too high (12%). On SiC those of a C adatom over a second-layer C, which may not be the measured centre, were 2.01 eV too high (62%). Against 46 measured levels of main-group defects in bulk crystals, placed in the middle of such stacks' channels, HSE06 gave a value for 43, and was 0.13 eV off on average (7% of the gap). That missed our marks, but beat predicting no change between like cases. Against 24 measured levels of transition metals placed likewise, HSE06 was 0.18 eV off on average (13% of the gap). That passed our check. Against 9 measured levels in insulators, which are less surely assigned, HSE06 gave a value for 7, and was 0.54 eV off on average (8% of the insulator's calculated gap), mostly too low. That missed our marks, but beat predicting no change between like cases. Against 36 measured valence offsets at insulators, HSE06 was 0.73 eV off on average (36% of their size), mostly too low. That missed our marks, but beat predicting no change between like cases. HSE06's isotropic hyperfine couplings were a median of 22% from 9 measured ones. That missed our marks, but beat predicting no change between like cases. This stack's HSE06 barrier for electrons from Si₀.₂₅Ge₀.₇₅ into amorphous SiO₂, as a mean over its interfaces, is 0.81 eV (26%) under one laboratory's measurement. A 4×4 k-mesh moved r²SCAN's formation energies of seven defects by up to 0.03 eV (about 1%) in a stack on Si that is 12 Å wide, and a Si vacancy's by 0.18 eV (about 5%) in one of 11 Å. The search for forms had one round unless the method says two, and it can miss a lower one, above all in a glass. After one round, a harder search put some charge over 0.1 eV lower in r²SCAN in 18 of 70 random defects, by 0.55 eV on average (19% of those formation energies) and up to 1.3. After two, a third round did so in 8 of 50 others, by 0.47 eV on average (23% of those formation energies) and up to 1.0. A state with fewer than two unpaired electrons had our DFT code's light search for lower electronic states, and its standard one lowered none of 180 such states. In 139 defects, VASP's r²SCAN levels on the same structures differed by 0.02 eV on average (0.8% of the first layer's HSE06 gap).", "notes": ["The defect may have further levels in its own layer's wider gap, since a charge whose orbital lies in the bands of Si₀.₂₅Ge₀.₇₅ can't be kept on it here.", "At a level outside the gap of Si₀.₂₅Ge₀.₇₅, one of the two charges would in time give its carrier to those bands. It stays at the defect here, since this thin cell's gap is wider or its own atoms hold it."], "conventions": "Edges, levels and orbitals count from each functional's own valence edge of Si₀.₂₅Ge₀.₇₅, where that layer comes nearest to the defect. A formation energy has the Fermi level there, and exchanges atoms with O₂ molecules. Atoms keep their numbers in the clean stack. The near atoms' places count from the defect's centre, with z across the layers. Each is at its periodic image nearest that, so a bond may cross the cell's edge. An IAO charge is an atom's charge in our DFT code's intrinsic atomic orbitals. A distortion includes any shift of whole layers against each other, which so small a cell can exaggerate.", "the_site_in_the_clean_stack_in_HSE06": {"atoms": [{"atom": "O179", "bonds_angstrom": ["Si 1.599", "Si 1.618"], "bond_angles_degrees": [155.7], "iao_charge": -0.92}], "distances_between_its_neighbours_angstrom": [3.15]}, "band_edges_eV": {"HSE06": {"Si₀.₂₅Ge₀.₇₅": {"valence": 0.0, "conduction": 0.83}, "amorphous SiO₂": {"valence": -4.35, "conduction": 3.12}}, "HISS": {"Si₀.₂₅Ge₀.₇₅": {"valence": 0.0, "conduction": 1.11}, "amorphous SiO₂": {"valence": -4.92, "conduction": 3.63}}, "TASK": {"Si₀.₂₅Ge₀.₇₅": {"valence": 0.0, "conduction": 0.82}, "amorphous SiO₂": {"valence": -4.1, "conduction": 4.4}}, "r²SCAN": {"Si₀.₂₅Ge₀.₇₅": {"valence": 0.0, "conduction": 0.48}, "amorphous SiO₂": {"valence": -3.72, "conduction": 2.65}}, "G₀W₀ from HSE06, in the bulk crystal, on HSE06's scale, with no like correction to the defect's levels": {"known_error": "G₀W₀'s edges aren't shown to be better than the hybrids'. It has no vertex terms or vibrations, its gap of Si is 1.41 eV, or 26% over the 1.12 measured at room temperature, and a start from r²SCAN made seven crystals' gaps 6 to 15% narrower.", "Si₀.₂₅Ge₀.₇₅": {"valence": -0.53, "conduction": 0.48}}}, "lowest held charges as the Fermi level rises through the gap of Si₀.₂₅Ge₀.₇₅": {"HSE06": ["0"], "HISS": ["0"], "TASK": ["0"], "r²SCAN": ["0"]}, "charge_transition_levels": [{"charges": "+2/+1", "eV": {"HSE06": -0.38, "HISS": -0.35, "TASK": -0.66, "r²SCAN": -0.49}, "against Si₀.₂₅Ge₀.₇₅": {"under the valence edge": ["HSE06", "HISS", "TASK", "r²SCAN"]}, "in_HSE06": {"both_charges_can_be_the_lowest": false, "mass_weighted_distortion_angstrom_root_u": 3.5, "from the edges of Si₀.₂₅Ge₀.₇₅, eV": {"over_valence": -0.38, "under_conduction": 1.22}, "from the edges of amorphous SiO₂, eV": {"over_valence": 3.97, "under_conduction": 3.5}, "at the fixed atoms of charge +2": {"vertical_level_eV": 0.0, "relaxation_energy_eV": 0.39}, "eV in a cell of twice the area": -0.53}}, {"charges": "+2/0", "eV": {"HSE06": -1.2, "HISS": -1.12, "TASK": -1.57, "r²SCAN": -1.3}, "against Si₀.₂₅Ge₀.₇₅": {"under the valence edge": ["HSE06", "HISS", "TASK", "r²SCAN"]}, "in_HSE06": {"both_charges_can_be_the_lowest": true, "mass_weighted_distortion_angstrom_root_u": 10.4, "note": "The two charges differ in their bonds, so the distortion and any relaxation energy include that rebonding, which may have a barrier.", "from the edges of Si₀.₂₅Ge₀.₇₅, eV": {"over_valence": -1.2, "under_conduction": 2.03}, "from the edges of amorphous SiO₂, eV": {"over_valence": 3.16, "under_conduction": 4.32}, "eV in a cell of twice the area": -1.26}}, {"charges": "+1/0", "eV": {"HSE06": -2.01, "HISS": -1.89, "TASK": -2.47, "r²SCAN": -2.11}, "against Si₀.₂₅Ge₀.₇₅": {"under the valence edge": ["HSE06", "HISS", "TASK", "r²SCAN"]}, "in_HSE06": {"both_charges_can_be_the_lowest": false, "mass_weighted_distortion_angstrom_root_u": 9.3, "note": "The two charges differ in their bonds, so the distortion and any relaxation energy include that rebonding, which may have a barrier.", "from the edges of Si₀.₂₅Ge₀.₇₅, eV": {"over_valence": -2.01, "under_conduction": 2.84}, "from the edges of amorphous SiO₂, eV": {"over_valence": 2.34, "under_conduction": 5.13}, "at the fixed atoms of charge +1": {"vertical_level_eV": 0.77, "relaxation_energy_eV": 2.78}, "eV in a cell of twice the area": -2.0}}], "U = E(q+1) + E(q−1) − 2E(q), in eV, by q": {"+1": {"HSE06": -1.63, "HISS": -1.54, "TASK": -1.82, "r²SCAN": -1.61}}, "charge_states": [{"charge": "+2", "formation_energy_eV": {"HSE06": 6.95, "HISS": 7.17, "r²SCAN": 7.33}, "in_HSE06": {"net_spin_moment_mu_B": 0, "atoms": [{"atom": "Si119", "bonds_angstrom": {"O150": 1.589, "O171": 1.594, "O193": 1.598, "O159": 1.769}, "bond_angles_degrees": [100.0, 105.8, 110.4, 112.5, 112.8, 114.7], "iao_charge": 1.83, "iao_charge_in_the_clean_stack": 1.84}, {"atom": "Si128", "bonds_angstrom": {"O183": 1.612, "Si101": 2.315, "Si98": 2.35}, "bond_angles_degrees": [106.5, 121.1, 129.5], "iao_charge": 0.69, "iao_charge_in_the_clean_stack": 0.97}], "distances_across_the_defect_angstrom": {"Si119–Si128": 4.42}, "new_bonds_angstrom": {"Si119–O159": 1.77}, "largest_move_of_a_host_atom_angstrom": {"within 5 Å": 0.96, "beyond": 0.33}, "localised_orbitals": [{"eV": -0.06, "spin": "both", "filling": 0.0, "share_on_the_near_atoms": 0.63, "largest_shares": {"Si128": 0.39, "Si101": 0.07}}], "included_correction_for_periodic_images_eV": 0.32, "near_atoms_angstrom": {"Si128": [-0.84, -0.58, -1.72], "O183": [-1.8, -1.34, -0.68], "O171": [0.55, 0.4, 2.45], "Si119": [0.64, 1.81, 1.7], "O193": [-0.76, 2.25, 1.06], "O150": [1.86, 1.81, 0.68], "Si101": [1.08, -1.59, -2.53], "O212": [2.2, -2.24, -1.53], "Si98": [-2.09, 1.19, -2.63], "Si105": [2.62, 2.4, -0.68], "Si117": [-3.33, -1.53, -0.1], "O189": [-2.98, 1.81, -1.37], "O143": [1.46, 3.13, -1.52], "Si114": [-2.12, 2.83, 1.76], "Si140": [0.32, -0.19, 3.96], "O165": [-3.08, -2.21, 1.32], "O155": [-4.09, -0.14, 0.07], "O159": [0.8, 3.02, 2.97]}}, "change of HSE06's formation energy in a cell of twice the area, eV": 0.14, "higher_forms_without_the_electronic_search": {"r²SCAN": [{"eV_higher": 0.06, "net_spin_moment_mu_B": 0, "new_bonds_angstrom": {"Si119–O159": 1.77}}]}}, {"charge": "+1", "formation_energy_eV": {"HSE06": 6.57, "HISS": 6.82, "r²SCAN": 6.84}, "in_HSE06": {"net_spin_moment_mu_B": 1, "atoms": [{"atom": "Si119", "bonds_angstrom": {"O150": 1.585, "O193": 1.594, "O171": 1.595, "O159": 1.79}, "bond_angles_degrees": [98.1, 104.7, 111.1, 111.2, 113.6, 116.7], "iao_charge": 1.82, "iao_charge_in_the_clean_stack": 1.84}, {"atom": "Si128", "bonds_angstrom": {"O183": 1.659, "Si101": 2.347, "Si98": 2.352}, "bond_angles_degrees": [101.7, 110.1, 117.4], "iao_charge": 0.4, "iao_charge_in_the_clean_stack": 0.97}], "distances_across_the_defect_angstrom": {"Si119–Si128": 3.91}, "new_bonds_angstrom": {"Si119–O159": 1.79}, "largest_move_of_a_host_atom_angstrom": {"within 5 Å": 0.94, "beyond": 0.33}, "hirshfeld_spins": {"Si128": 0.55}, "hyperfine_couplings_MHz": [{"atom": "Si128", "isotope": "Si-29", "isotropic": -275.8, "principal_values": [-407.1, -211.9, -208.5]}, {"atom": "O183", "isotope": "O-17", "isotropic": -16.2, "principal_values": [-37.2, -6.2, -5.3]}, {"atom": "Si101", "isotope": "Si-29", "isotropic": -1.1, "principal_values": [-17.5, 6.2, 8.0]}, {"atom": "Si98", "isotope": "Si-29", "isotropic": -0.4, "principal_values": [-12.7, 4.3, 7.1]}], "localised_orbitals": [{"eV": 0.75, "spin": "down", "filling": 0.0, "share_on_the_near_atoms": 0.68, "largest_shares": {"Si128": 0.38, "Si101": 0.08, "Si98": 0.08}}], "included_correction_for_periodic_images_eV": 0.15, "near_atoms_angstrom": {"Si128": [-0.67, -0.37, -1.31], "O183": [-1.81, -1.41, -0.73], "O171": [0.52, 0.42, 2.43], "Si119": [0.62, 1.81, 1.66], "O193": [-0.76, 2.32, 1.06], "O150": [1.88, 1.84, 0.69], "Si101": [0.98, -1.55, -2.5], "Si98": [-1.99, 1.16, -2.52], "O212": [2.17, -2.22, -1.56], "Si105": [2.62, 2.4, -0.69], "Si117": [-3.31, -1.53, -0.14], "O143": [1.47, 3.14, -1.52], "O189": [-2.99, 1.9, -1.4], "Si140": [0.3, -0.17, 3.94], "Si114": [-2.14, 2.85, 1.75], "O165": [-3.12, -2.15, 1.33], "O155": [-4.06, -0.12, -0.02], "O159": [0.79, 3.03, 2.96]}}, "change of HSE06's formation energy in a cell of twice the area, eV": -0.01}, {"charge": "0", "formation_energy_eV": {"HSE06": 4.56, "HISS": 4.93, "r²SCAN": 4.73}, "in_HSE06": {"net_spin_moment_mu_B": 0, "atoms": [{"atom": "Si119", "bonds_angstrom": {"O171": 1.624, "O193": 1.628, "O150": 1.635, "Si128": 2.394}, "bond_angles_degrees": [107.0, 107.5, 107.6, 108.6, 110.7, 115.5], "iao_charge": 1.45, "iao_charge_in_the_clean_stack": 1.84}, {"atom": "Si128", "bonds_angstrom": {"O183": 1.66, "Si101": 2.371, "Si98": 2.387, "Si119": 2.394}, "bond_angles_degrees": [99.3, 106.3, 109.4, 111.6, 111.9, 116.9], "iao_charge": 0.38, "iao_charge_in_the_clean_stack": 0.97}], "distances_across_the_defect_angstrom": {"Si119–Si128": 2.39}, "new_bonds_angstrom": {"Si119–Si128": 2.39}, "largest_move_of_a_host_atom_angstrom": {"within 5 Å": 0.53, "beyond": 0.24}, "included_correction_for_periodic_images_eV": 0.0, "near_atoms_angstrom": {"Si119": [0.26, 0.89, 0.76], "Si128": [-0.58, -0.3, -1.14], "O171": [0.36, 0.04, 2.14], "O150": [1.75, 1.44, 0.38], "O183": [-1.75, -1.4, -0.71], "O193": [-0.76, 2.14, 1.03], "Si101": [1.0, -1.48, -2.45], "Si98": [-1.91, 1.17, -2.47], "O212": [2.23, -2.17, -1.58], "Si105": [2.59, 2.26, -0.74], "Si117": [-3.23, -1.52, -0.1], "Si140": [0.25, -0.25, 3.73], "O189": [-2.96, 1.92, -1.39], "O143": [1.52, 3.14, -1.57], "Si114": [-2.03, 2.81, 1.75], "O155": [-3.95, -0.09, 0.03], "O165": [-3.03, -2.14, 1.36]}}, "change of HSE06's formation energy in a cell of twice the area, eV": 0.01}], "to_add_to_HSE06's_formation_energies_eV": {"with O from amorphous SiO₂ that is in equilibrium with the element Si": -4.29}, "agreement_of_the_functionals": {"formation_energies_of_one_sign": "3 of 3"}, "run_times": ["r²SCAN relaxation in our DFT code, 10 runs (211 to 212 atoms): 55 to 802 s each on 16 vCPUs (AMD EPYC, AMD EPYC 9755, Intel Xeon).", "search of the defect's forms with the learned potential PET-MAD, 2 runs (211 atoms): 220 to 294 s each on 16 vCPUs (AMD EPYC).", "r²SCAN single point with a search for lower states in our DFT code, 4 runs (211 to 212 atoms): 140 to 480 s each on 16 vCPUs (AMD EPYC).", "r²SCAN rough single points on the proposed forms in our DFT code, 2 runs (211 atoms): 77 to 184 s each on 16 vCPUs (AMD EPYC, Intel Xeon).", "relaxations with a learned potential, and not DFT, 6 runs (211 atoms): 5 to 14 s each on one shared H100.", "HSE06 relaxation in our DFT code, 3 runs (211 to 212 atoms): 244 to 367 s each on 16 vCPUs (AMD EPYC).", "HSE06 single point with a search for lower states in our DFT code (212 atoms): 38 s on one H200.", "HSE06 relaxation in our DFT code (211 atoms): 540 s on 32 vCPUs (Intel Xeon).", "HSE06 single point with a search for lower states in our DFT code, 5 runs (211 atoms): 602 to 2,121 s each on 32 vCPUs (AMD EPYC, Intel Xeon).", "HISS single point with a search for lower states in our DFT code, 3 runs (211 atoms): 693 to 936 s each on 32 vCPUs (AMD EPYC, Intel Xeon).", "HISS single point with a search for lower states in our DFT code (212 atoms): 64 s on one H100.", "TASK single point with a search for lower states in our DFT code, 4 runs (211 to 212 atoms): 139 to 811 s each on 16 vCPUs (AMD EPYC, AMD EPYC 9755, Intel Xeon).", "HSE06 relaxation in our DFT code (424 atoms): 44 s on one H200.", "HSE06 relaxation in our DFT code, 3 runs (423 atoms): 40 to 95 s each on one H100."]}